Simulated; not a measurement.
{"formula": "Ag2MgGeS4", "space_group": "I-4", "property": "point defect", "of": {"defect": "Mg vacancy"}, "method": {"name": "HSE06 supercell at one k-point, with the atoms held where r²SCAN left them after a search in PBEsol, and corrected for its size", "program": "VASP 6.6.1, with our DFT code for the band gap and the permittivities, and pydefect 0.10.1 for the correction", "known_error": "This sort of defect wasn't checked systematically, but donors' levels deeper than 0.1 eV were 0.3 eV from measured ones on average, and anion vacancies' 0.5 eV."}, "notes": ["Charges from +4 to −2 were calculated, in a supercell of 48 atoms whose images lie 10.6 Å apart. There, at one mean-value k-point, away from Γ, VASP relaxed 39 defect structures with PBEsol, and then, with r²SCAN, the best at each charge that the defect held. A relaxation stops, often at its first step in the second functional, once it is predicted to gain under 4 meV more in the first or 8 meV in the second, and that gain is counted. One that runs out of steps may have up to 50 meV left. The size correction (after Kumagai and Oba) uses a static permittivity of 7.9 to 8.3 by axis.", "Only the nearest neighbours are listed, so longer bonds may be left out.", "The remaining notes are on the crystal's structure and ground state.", "r²SCAN puts Cu's and Ag's filled d levels too high, so such a compound's gap is typically 0.6 to 1.1 eV too narrow, and can close."], "caution": "Some of these results are doubtful; see the notes after them.", "values": {"host_band_gap_eV": 2.43, "stable_charges": [2, 0, -2], "further_charges_may_be_stable": true, "transition_levels": [{"charges": "+2/0", "above_valence_band_eV": 0.39, "below_conduction_band_eV": 2.04}, {"charges": "0/-2", "above_valence_band_eV": 1.03, "below_conduction_band_eV": 1.4}]}, "structure": {"cell": {"a": 5.754, "c": 10.812}, "sites": [["Ag", "2a", 0, 0, 0], ["Ag", "2c", 0, 0.5, 0.25], ["Mg", "2b", 0, 0, 0.5], ["Ge", "2d", 0, 0.5, 0.75], ["S", "8g", 0.217, 0.2689, 0.6314]], "relaxed_in": "r²SCAN", "starting_structure": "a calculated one, made by putting other elements into a structure from the Materials Project or the Crystallography Open Database and relaxing it with the learned potential PET-OMat"}, "ground_state": {"method": "r²SCAN", "program": "our DFT code", "energy_above_hull_meV_per_atom": 3, "magnetic_order": "none"}, "notes_on_the_results": {"notes": ["VASP then ran HSE06 on five of the defect's structures and on the perfect cell, with the atoms held. Those are the states that were stable in r²SCAN or might become so, and the hybrid hasn't tested any other charge. The valence-band top is the perfect cell's highest level, moved by r²SCAN's step from its k-point to the true top, and the gap of 2.4 eV is HSE06's by our DFT code.", "As the Fermi level rises through the gap, the defect's charge goes from +2 to 0, then −2. (+2/0) lies 0.39 eV above the valence-band top and 2.04 eV below the conduction-band bottom. It takes more than one electron at once (negative U), and there the charge +1 lies 0.47 eV higher. (0/−2) lies 1.03 eV above the valence-band top and 1.40 eV below the conduction-band bottom. It takes more than one electron at once (negative U), and there the charge −1 lies 0.11 eV higher.", "Counting from the valence-band top, the study from r²SCAN's energies, in the same gap, has (+2/0) at 0.37 eV; (0/−2) at 0.94 eV.", "At a charge of −2, its 4 nearest S (at first 2.44 Å away) move about 0.2 Å inwards. At a charge of 0, one S atom nearby moves 1.0 Å towards the site, and then has 1 S at 2.06 Å and 1 Ge at 2.40 Å, while one other S atom moves 1.0 Å towards the site. At a charge of +2, one S atom nearby moves 2.2 Å, into the empty site, and then has 2 S at 2.03 to 2.15 Å.", "At a charge of +1 and 0 at least one starting structure didn't settle, or rearranged the whole cell, and is left out. At a charge of 0 or above, the vacancy's holes can bond the anions around it in many ways. So further starting structures brought those anions together, or moved one towards the empty site. The most promising new structures, if any, were also relaxed in r²SCAN, and count where it finds them clearly lower. A still lower one isn't ruled out.", "The study in r²SCAN has these doubts, which the hybrid hasn't tested. With the Fermi level at the conduction-band bottom, Ag on Mg's site and a distant vacancy of Ag together cost 0.6 eV less, so there this vacancy may turn into such a pair.", "HSE06 often makes so wide a gap too narrow, by a few tenths of an eV or, in the widest, by over 2 eV, so levels may lie further from one edge or both than is given, and one just inside the true gap may be missed."]}, "run_times": {"this_property": ["Our DFT code, r²SCAN single point (8 atoms, 4×4×4 k-mesh): 7 s on 4 vCPUs (AMD EPYC).", "Our DFT code, HSE06 single point with band energies (8 atoms, 4×4×4 k-mesh, bands at 1 k-point): 36 s on 16 vCPUs (AMD EPYC).", "Our DFT code, r²SCAN single point with band energies (8 atoms, 5×5×5 k-mesh, bands at 4 k-points): 7 s on 4 vCPUs (AMD EPYC).", "Our DFT code, r²SCAN DFPT Γ-point phonons, permittivity and Born charges with their ground state (8 atoms, 75 k-points, further k-points of its own for the field's response): 33 s on 16 vCPUs (AMD EPYC).", "pydefect, finite-size charge corrections, 50 runs: 2 to 4 s each on 4 vCPUs, summing to 2.1 min.", "Its runs, timed or not, include those on the perfect crystal, and the semilocal search for the defect's structures."]}}